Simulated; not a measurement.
{"formula": "Cs4SrU3O12", "space_group": "Im-3m", "property": "Bader charges", "method": {"name": "r²SCAN, with Bader's analysis of the density", "program": "our DFT code", "known_error": "In our tests on over 100 crystals, our DFT code's and VASP's mean charges of an element differed by 0.01 e in the median, and by about 0.3 e at most, in perchlorates, where our DFT code's match a calculation with all the electrons."}, "notes": ["Sites are numbered by element in the order of the structure's list, and are given only where an element's atoms differ by 0.05 e or more.", "A Bader charge is not an oxidation state: in a salt it's usually smaller, and in an alloy it also counts how the atoms share the space.", "Our own script averages the atoms' charges, and gives any maximum of the density on a bond between two like atoms of a non-metal or metalloid to those atoms.", "The values leave out spin–orbit coupling.", "The remaining notes are on the crystal's structure and ground state.", "Where empty 5f levels set the gap, that in r²SCAN can be far narrower than a hybrid functional's, and we haven't tested it against measurement.", "With spin–orbit coupling a gap in r²SCAN is usually too narrow, so it needn't be nearer the real one than the gap without."], "structure": {"cell": {"a": 8.902}, "sites": [["Cs", "8c", 0.25, 0.25, 0.25], ["Sr", "2a", 0, 0, 0], ["U", "6b", 0, 0.5, 0.5], ["O", "12d", 0.25, 0, 0.5], ["O", "12e", 0.2835, 0, 0]], "relaxed_in": "r²SCAN", "starting_structure": "a calculated one from the Alexandria database"}, "values": {"mean_charges_e": {"Cs": 0.84, "Sr": 1.67, "U": 2.97, "O": -1.16}, "charges_of_unlike_sites_e": {"O1": -1.19, "O2": -1.13}, "mean_basin_volumes_Å3": {"Cs": 29.2, "Sr": 17.0, "U": 14.5, "O": 14.6}}, "ground_state": {"method": "r²SCAN", "program": "our DFT code", "energy_above_hull_meV_per_atom": 23, "magnetic_order": "none"}, "run_times": {"this_property": ["Our DFT code, r²SCAN single point with Bader charges (20 atoms, 5×5×5 k-mesh): 44 s on 4 vCPUs (Intel Xeon)."]}}